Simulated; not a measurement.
{"formula": "CdIrAsO6", "space_group": "P-31c", "property": "electric field gradients and quadrupole couplings", "method": {"name": "r²SCAN", "program": "dft", "known_error": "These runs use the DFT code's usual PAW data, as the ground state did."}, "notes": ["The gradients are for atoms at rest. Vzz is the tensor's principal value of largest size. A coupling is the size of eQVzz/h, for the isotope's tabulated quadrupole moment Q (Stone, IAEA, INDC(NDS)-0833, 2021).", "Spin–orbit coupling is left out, which can move the gradients at and beside Ir. In our tests it moved some heavy elements' by next to nothing, and Bi's in Bi₂Se₃ by over half.", "The gradients are those of the magnetic state, whose order, uneven filling of the orbitals or slight distortion can give a site a gradient or an asymmetry that the structure's symmetry forbids. Where it makes a site's atoms differ, the largest is given. An NQR line leaves out the hyperfine field of that order, which would split it.", "The gradient at Ir depends on how its open d shell is filled, which spin–orbit coupling, left out here, can change. In our tests on four salts of Fe with nearly degenerate d orbitals, the splittings were mostly 1.6 to 3 times too large.", "The remaining notes are on the crystal's structure and ground state.", "Without a U, r²SCAN can turn an insulating oxide or halide with moments into a metal.", "The magnetic orders were compared without spin–orbit coupling, which is strong on Ir, and can change which is lowest.", "r²SCAN can give a metal moments that are too large, or that the real one lacks, and can choose the wrong order."], "caution": "Some of these results are doubtful; see the notes after them.", "structure": {"cell": {"a": 5.047, "c": 9.566}, "sites": [["Cd", "2b", 0, 0, 0], ["Ir", "2c", "1/3", "2/3", 0.25], ["As", "2d", "2/3", "1/3", 0.25], ["O", "12i", 0.0162, 0.3764, 0.6429]], "relaxed_in": "r²SCAN", "starting_structure": "a calculated one from the Alexandria database"}, "values": {"sites": {"Cd": {"Vzz_1e21_V_per_m2": -2.83, "asymmetry": 0.0}, "Ir": {"Vzz_1e21_V_per_m2": -6.18, "asymmetry": 0.0, "Vzz_axis": "along c", "isotope": "191Ir", "quadrupole_coupling_size_MHz": 122, "highest_NQR_line_MHz": 61.0}, "As": {"Vzz_1e21_V_per_m2": 3.14, "asymmetry": 0.0, "isotope": "75As", "quadrupole_coupling_size_MHz": 23.6, "highest_NQR_line_MHz": 11.8}, "O": {"Vzz_1e21_V_per_m2": -9.67, "asymmetry": 0.58, "isotope": "17O", "quadrupole_coupling_size_MHz": 5.98, "highest_NQR_line_MHz": 1.7}}}, "ground_state": {"method": "r²SCAN", "program": "dft", "energy_above_hull_meV_per_atom": 49, "magnetic_order": "antiferromagnetic"}, "notes_on_the_results": {"notes": ["At Ir, a coarser mesh of k-points changes the gradient by 7%.", "By Löwdin's projections in the DFT code, Ir's d orbitals hold 6.77 electrons, and dxy + dx²−y² − (dxz + dyz)/2 − dz² is −0.23, with z along the axis of Vzz. These counts move charge from anions to cations, so they compare only between sites with like neighbours, and to about 0.03 electron. A positive imbalance makes Vzz more positive, but uneven p orbitals, which aren't counted, often outweigh it.", "The gradient at Ir is less sure than the known error says.", "At Cd, As and O, a coarser mesh of k-points may change the gradient by up to a quarter, or by 0.04 × 10²¹ V/m² where it is small.", "The remaining notes are on the crystal's structure and ground state.", "The Ir ions lie on a symmetry axis and, by a rough count from the net moment, may have their d level partly filled. Uniform strains that split it led to no clearly lower state, but no run started from a Jahn–Teller distortion that alternates from ion to ion. So r²SCAN could have missed a gap that needs such a distortion, or an order of the orbitals or charges.", "By the formula's charges, its Ir has four 5d electrons, and in an octahedron spin–orbit coupling usually leaves such an ion with no moment (J = 0). So the real crystal may well have no moments on Ir, and no order of them. In our tests K₂OsBr₆ and Ba₂YIrO₆ kept their moments even with the coupling, though both are really non-magnetic (Warzanowski et al., doi:10.1103/PhysRevB.108.125120, 2023; and Hammerath et al., arXiv:1707.06027, 2017).", "We don't give the band gap with spin–orbit coupling, which is in doubt."]}, "run_times": {"this_property": ["r²SCAN single point with electric field gradients (18 atoms, 1,183 k-points, spin-polarised): 96 s on 16 vCPUs (Intel Xeon).", "r²SCAN single point with electric field gradients on a coarser k-mesh as a check (18 atoms, 600 k-points, spin-polarised): 5.5 min on 4 vCPUs (Intel Xeon).", "r²SCAN single point (18 atoms, 600 k-points, spin-polarised): 88 s on 16 vCPUs (Intel Xeon).", "Together these used 71 vCPU-minutes."]}}